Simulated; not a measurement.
{"title": "HF breaking the Ge–O back bond of (*O)₂GeF₂, with H₂O as the proton's relay, on α-cristobalite SiO₂(101) with 4.9 single silanols per nm² (after 1 HF)", "sort": "cleavage of a back bond", "process": "chemical etching, by neutral molecules or atoms in a vacuum, with no ions, light or solvent", "equation": "(*O)₂GeF₂ + HF(g) + H₂O(g) → (*O)GeF₃ + *OH + H₂O(g)", "notation": "A star marks an atom that is bound to the rest of the solid, a dot a dangling bond, and (g) one molecule or atom in the gas.", "surface": "α-cristobalite SiO₂(101) with 4.9 single silanols per nm². Ge took the place of the reacting Si atom. On the reacting Ge atom, F took the place of OH. The surface had already been through (*O)₃GeF + HF(g) → (*O)₂GeF₂ + *OH. Each earlier step gave the lowest such product that a search found, whatever its barrier.", "molecules": ["HF, hydrogen fluoride", "H₂O, water"], "series": [{"series": "A molecule breaks one of a surface atom's bonds (the etchant: HF; the surface: α-cristobalite SiO₂(101) with 4.9 single silanols per nm²; the site: 1; the bond: to *O (a back bond); the atom's end groups: F₂; the atom's bonds to the solid: 2; the earlier steps: 1 × HF; the reacting element: Ge)", "what_changes": "the proton's relay", "here": "H₂O"}, {"series": "A molecule breaks one of a surface atom's bonds (the etchant: HF; the proton's relay: H₂O; the surface: α-cristobalite SiO₂(101) with 4.9 single silanols per nm²; the site: 1; the bond: to *O (a back bond); the atom's end groups: F₂; the atom's bonds to the solid: 2; the earlier steps: 1 × HF)", "what_changes": "the reacting element", "here": "Ge"}, {"series": "A molecule breaks one of a surface atom's bonds (the etchant: HF; the proton's relay: H₂O; the surface: α-cristobalite SiO₂(101) with 4.9 single silanols per nm²; the site: 1; the atom's end groups at first: F; the reacting element: Ge; the kind of bond: one to the solid; the earlier steps' gas: HF)", "what_changes": "the number of earlier steps on that atom", "here": "1, (*O)₂GeF₂, bond to *O (a back bond)"}], "method": {"slab": "The slab was cut from the bulk crystal, with two sheets of tetrahedra. Its lowest layers are held at the bulk's places, and their cut bonds are capped with H. Its top was annealed with the learned potential PET-MAD-S 1.6, and r²SCAN+rVV10 then chose among several forms. For this record DFT relaxed all but the 40 held atoms of the slab's 113 (GeSi₃₁H₁₆O₆₃F₂), in a periodic cell of 12.86 by 12.86 Å at 99° (1.63 nm²) that is 25 Å high. The cell's sides and the held atoms' places were set beforehand, with our DFT code, another plane-wave PAW code.", "dft": "Plane-wave PAW DFT in VASP 6.6.1, with a cutoff of 500 eV, the Γ point alone, Gaussian smearing of 0.01 eV and a dipole correction. Each gas is one molecule in a box, at the same cutoff. The PAW datasets are VASP's F_GW_new, Ge_d, H_GW, O_GW_new and Si, whose projectors are applied in real space on slabs. Structures were converged on r²SCAN+rVV10's own forces, to 0.03 eV/Å unless a doubt says otherwise, by our optimiser, in which a learned potential only chooses the next point. Each energy is then a single point from a fresh start, with its total moment held at a whole number. Where a closed shell on a slab had orbitals that polarise easily, or a narrow gap, a start with opposed moments was tried too, and a triplet if that won, if the gap was narrow or, in r²SCAN+rVV10, if one atom had filled and empty levels close together. A molecule with a small gap was tried at other total moments. Other methods began from r²SCAN+rVV10's moments, and on a slab kept an open shell's total. The lowest state is given, and that search can miss a lower one. The values in HSE06-D3(BJ), rev-vdW-DF2 and RPBE are such single points on r²SCAN+rVV10's structures, and not those methods' own minima or saddles. RPBE has no dispersion term, so can put a state that dispersion binds, as it does a large adsorbed molecule, far too high. Short launches in RPBE start each run, seed its spins, and print the charges of r²SCAN+rVV10's orbitals, which they then hold still. Their energies and forces, of which VASP can warn, aren't used. HSE06's exact exchange is on VASP's coarser grid (PRECFOCK = Fast), which by an estimate puts about 1% of such cases off by 0.02 to 0.05 eV, or over 10% of a small value.", "search": "Paths were searched with the potential PET-MAD (PET-MAD-S 1.6, learned from r²SCAN without spin), with D3(BJ) added. From 2 choices of reacting atoms it relaxed 179 poses with the bonds half made, tried to climb from 27 of them to saddles, and drove the bonds from 16 other starts, and found 4 paths, repeats included. 5 of the lowest paths were then tried in DFT. The record gives one that runs downhill from the gas if there is one, and otherwise the lowest, preferring those without side reactions. Each saddle has a negative curvature in DFT, and was followed down on both sides. A lower path, or another reaction altogether, may exist. Any barrier between the gas and the path's start wasn't searched for in DFT. Beside those counts, a second search from 40 new starts, with another learned potential, offered DFT two further paths. The lowest product was also sought by a second search, from new starts. Adsorbed forms were then sought again, by 236 relaxations on PET-MAD, this time also keeping those in which a proton passes to a base. DFT relaxed none of the new forms.", "clusters": "A value “on a cluster” is the slab's in HSE06-D3(BJ), plus the named method's less HSE06-D3(BJ)'s on H11F3GeO4Si2, which is cut from each structure around the reacting atoms, with H on its 7 cut bonds. A gas is its own cluster. Those runs are PySCF's, all-electron and scalar-relativistic (X2C), with density fitting and no counterpoise correction. The functionals are in x2c-TZVPPall with added diffuse functions, and the VV10 and rVV10 terms are evaluated on densities that were converged without them. CCSD(T) is on restricted Hartree–Fock orbitals in x2c-TZVPPall, with a frozen core, and without the empty natural orbitals that MP2 and HSE06 hardly fill. MP2 adds those orbitals and the step to x2c-QZVPPall with diffuse functions, without extrapolating. Whatever the cluster leaves out, such as most of a molecule's binding by dispersion, stays the hybrid's. As a test of the cut, the change from r²SCAN+rVV10 to HSE06-D3(BJ) in the barrier differs by 0.01 eV between cluster and slab, or 2% of that value. In six steps of deposition, ωB97M-V's values on a cluster lay a mean 0.07 eV (6%) from its values on the whole slab in our DFT code, mostly binding more, and 0.19 eV (25%) for one adsorption.", "zero_point_terms": "They are harmonic, from the vibrations of 11 atoms at and around the reacting bonds, with all the others held. DFT's are from central differences of 0.03 Å, which soften the turning of an X–H, so that a free H₂'s or HF's reads up to about 200i cm⁻¹. "}, "known_errors": ["Where 17 saddles from the same search were set against experiments, mostly for small molecules on silicon and metals, r²SCAN+rVV10's energy from the gas was off by 0.38 eV on average (70% of their mean size), and too low in 16. Against seven measured activation energies of eliminations from silanes, halodisilanes and germanes in the gas, r²SCAN+rVV10 with zero-point terms was off by 0.18 eV on average (8%), and missed our mark on the changes between like reactions (0.28 eV off, or about 100% of their mean size). On those molecules ωB97M-V (7%) and CCSD(T) (5%) met our marks. The highest step of one atom's removal didn't predict the measured activation energies of eight whole etches of Si and SiO₂, and missed our mark. Three of those, all by halogens or their atoms, had a stage for which no path to a stable product was found, and the other five were off by 0.8 eV on average (about 80%). These checks, and any counts of repeated searches, are from calculations in our DFT code, another code. The quickest 26 of 28 steps that were searched afresh in both codes had the same sort of outcome, though in one a search found only a part of the path. Their r²SCAN+rVV10 barriers and other energies differed by a mean 0.018 eV (under 2%), and by at most 0.05 eV but for two reaction energies (0.13 and 0.28 eV), whose searches probably found different products. The other 2 weren't compared.", "In a random 44 steps with a whole barrier, a harder search from another seed moved that by a mean 0.04 eV (3%), and lowered no highest saddle by over 0.05 eV, but in two it found only a barrier 0.3 or 0.5 eV (5 or 48%) higher. Of eight with a partial or stray path, it lowered one by 1.05 eV (75% of those barriers' mean). Of 11 with no barrier, it gave a saddle in one. ", "Energies are electronic ones, extrapolated to no smearing, with no zero-point, thermal or entropy terms and no spin–orbit coupling. They hold for this slab and coverage, and the slab's size wasn't varied for this case.", "A lower adsorbed form may still lie nearby. ", "A surface that earlier steps prepared may not be in its lowest form. "], "doubts": ["Some of these results are doubtful; see the notes after them."], "reacting_bonds": {"mechanism_searched": "The reacting Ge atom gains F, and the O atom from which it parts gains H. The proton goes by way of H₂O, which takes it and gives up one of its own.", "site_and_mechanism": "by a relay", "bonds_to_form": ["Ge81–F114", "O116–H115", "O78–H117"], "bonds_to_break": ["F114–H115", "O116–H117", "Ge81–O78"]}, "outcome": "Three saddles were found on the path. The step's largest rise is from the adsorbed complex to the products apart.", "values": [{"quantity": "barrier", "definition": "The energy of saddle 3 less that of the adsorbed complex. It's the path's largest rise from a minimum to a later saddle. The path itself starts 0.31 eV above the latter, and no barrier between those two was calculated. Each method takes its own largest such value, among the sound states that it calculated, so in CCSD(T) on a cluster and RPBE it's from the adsorbed complex to saddle 2.", "eV": {"r²SCAN+rVV10": 0.84, "CCSD(T) on a cluster": 0.96, "HSE06-D3(BJ)": 0.97, "rev-vdW-DF2": 0.91, "RPBE": 1.4, "ωB97M-V on a cluster": 0.87}}, {"quantity": "saddle's energy from the gas", "definition": "The energy of saddle 3 less that of the reactants apart. It's negative where the saddle lies below the gas's level. Each method takes its own largest such value, among the sound states that it calculated, so in CCSD(T) on a cluster and RPBE it's from the reactants apart to saddle 2.", "eV": {"r²SCAN+rVV10": -0.71, "CCSD(T) on a cluster": -0.34, "HSE06-D3(BJ)": -0.46, "rev-vdW-DF2": -0.53, "RPBE": 0.57, "ωB97M-V on a cluster": -0.48}}, {"quantity": "reverse barrier", "definition": "The energy of saddle 1 less that of intermediate 1. It's the largest such rise on the way back from the path's end. Each method takes its own largest such value, among the sound states that it calculated, so in RPBE it's from the path's end to saddle 2.", "eV": {"r²SCAN+rVV10": 0.61, "CCSD(T) on a cluster": 0.51, "HSE06-D3(BJ)": 0.51, "rev-vdW-DF2": 0.5, "RPBE": 1.05, "ωB97M-V on a cluster": 0.56}}, {"quantity": "largest rise", "definition": "Each method's own largest rise from one state to a later one, between the reactants and the products, among the states that it calculated. In r²SCAN+rVV10 it's from the adsorbed complex to the products apart.", "eV": {"r²SCAN+rVV10": 1.24, "CCSD(T) on a cluster": 1.11, "HSE06-D3(BJ)": 1.2, "rev-vdW-DF2": 1.14, "RPBE": 1.4, "ωB97M-V on a cluster": 1.15}}, {"quantity": "adsorption energy", "definition": "The energy of the adsorbed complex less that of the reactants apart. It's negative where the gas binds, before it reacts. Only places near the reacting sites were searched.", "eV": {"r²SCAN+rVV10": -1.56, "CCSD(T) on a cluster": -1.3, "HSE06-D3(BJ)": -1.43, "rev-vdW-DF2": -1.44, "RPBE": -0.82, "ωB97M-V on a cluster": -1.36}}, {"quantity": "reaction energy", "definition": "The energy of the products apart less that of the reactants apart. It's negative where the step releases energy. The surface after was relaxed from this path's end, and may not be in its lowest form.", "eV": {"r²SCAN+rVV10": -0.32, "CCSD(T) on a cluster": -0.19, "HSE06-D3(BJ)": -0.24, "rev-vdW-DF2": -0.3, "RPBE": -0.27, "ωB97M-V on a cluster": -0.2}}, {"quantity": "reaction energy to the lowest product found", "definition": "The same equation's energy, to the lowest product of a separate search over sites and conformers, which a learned potential proposed and DFT relaxed. No path to that product was calculated. This case's series take this value. Its route or site: by a relay. In it Ge81 is bonded to F112, O78, F111, F114 and O98; O85 is bonded to H117 and Si61; F114 is bonded to Ge81; H117 is bonded to O85. The lowest product also has Ge81–O98 formed, which its energy includes. r²SCAN+rVV10 chose that product, and in RPBE the record's other one is lower.", "eV": {"r²SCAN+rVV10": -0.38, "HSE06-D3(BJ)": -0.21, "rev-vdW-DF2": -0.28, "RPBE": 0.08}, "agreement": "The slab's 3 methods with dispersion agree on the sign, and span 0.17 eV, or 45% of r²SCAN+rVV10's value. RPBE, without dispersion, has the opposite sign to r²SCAN+rVV10."}, {"quantity": "reaction energy before anything leaves", "definition": "The energy of the path's end less that of the reactants apart.", "eV": {"r²SCAN+rVV10": -1.0, "CCSD(T) on a cluster": -0.74, "HSE06-D3(BJ)": -0.84, "rev-vdW-DF2": -0.9, "RPBE": -0.48, "ωB97M-V on a cluster": -0.79}}, {"quantity": "desorption energy of what leaves", "definition": "The energy of the products apart less that of the path's end. It includes the surface's relaxation afterwards, and no barrier to it was searched for.", "eV": {"r²SCAN+rVV10": 0.67, "CCSD(T) on a cluster": 0.55, "HSE06-D3(BJ)": 0.6, "rev-vdW-DF2": 0.6, "RPBE": 0.21, "ωB97M-V on a cluster": 0.58}}], "notes": ["Where two minima follow each other on the path, the saddle between them wasn't located. They can differ in conformation or in bonding.", "The first search's path had its top at -0.71 eV from the reactants apart in r²SCAN+rVV10, and a saddle at which none of the step's bonds was clearly changing. So the search was repeated from another seed. That gave a path whose saddles and end reach -0.71 eV, and whose reaction energy, with any further reactions, is -0.29 eV. It was less sound or not clearly better, so this record gives the first. The first's reaction energy is -0.32 eV."], "states": {"about": "All of these are r²SCAN+rVV10's, unless a key names another method. An atom's number is its place in the cell, and a bonded neighbour is any atom within about 1.3 times the sum of the covalent radii, which at a saddle can be a mere contact. Energies count from the surface before the step, with any arriving gas far away. An imaginary wavenumber is from DFT's curvature along a direction that the optimiser's model gave, so its size is roughly a lower limit. Stiff vibrations are the harmonic ones above 1300 cm⁻¹, of the atoms around the reacting bonds alone. A slab's gap and edges are those of the whole thin slab at its k-points, surface states and underside included, so they aren't the material's own. Where a molecule has no bound empty level, its LUMO is a state of its box. The dipole is the whole cell's, and is positive where its positive end is on top. Bader's charges are from VASP's smooth valence density, in basins that critic2 found, and in tests lay up to 0.23 e from those of our DFT code (about 6% of Si's, and 10% of H's). ", "in_order": [{"state": "the surface before the step", "is": "a minimum", "lengths_Å": {"Ge81–O78": 1.73}, "bonded_neighbours_Å": {"O78": "Si54 1.61, Ge81 1.73", "Ge81": "F112 1.72, F111 1.72, O85 1.72, O78 1.73"}, "bader_charges_e": {"O78": -1.46, "Ge81": 2.66}, "gap_eV": {"r²SCAN+rVV10": 6.22, "HSE06-D3(BJ)": 7.48}, "band_edges_from_the_vacuum_eV": {"r²SCAN+rVV10": {"highest_filled": -8.33, "lowest_empty": -2.11}, "HSE06-D3(BJ)": {"highest_filled": -9.28, "lowest_empty": -1.8}}, "dipole_e_Å": -0.32, "angles_deg": {"Ge81–O78–Si54": 152}}, {"state": "the first arriving gas", "is": "a molecule of HF", "lengths_Å": {"F114–H115": 0.92}, "stiff_vibrations_per_cm": [4055], "bonded_neighbours_Å": {"F114": "H115 0.92", "H115": "F114 0.92"}, "bader_charges_e": {"F114": -0.77, "H115": 0.77}, "homo_lumo_gap_eV": {"r²SCAN+rVV10": 9.72, "HSE06-D3(BJ)": 10.73}}, {"state": "the second arriving gas", "is": "a molecule of H₂O", "lengths_Å": {"O116–H117": 0.96}, "stiff_vibrations_per_cm": [1629, 3778, 3882], "bonded_neighbours_Å": {"O116": "H117 0.96, H118 0.96", "H117": "O116 0.96"}, "bader_charges_e": {"O116": -1.25, "H117": 0.62}, "homo_lumo_gap_eV": {"r²SCAN+rVV10": 7.19, "HSE06-D3(BJ)": 7.95}}, {"state": "the adsorbed complex", "is": "a minimum off the path, the lowest that was found with the gas whole, which may lie at another site", "energy_eV": -1.56, "lengths_Å": {"O116–H115": 1.33, "F114–H115": 1.05, "O116–H117": 0.98, "F114–H103": 1.78, "H117–F111": 1.79}, "stiff_vibrations_per_cm": [1402, 1670, 1914, 3534, 3592], "bonded_neighbours_Å": {"H103": "O99 0.98", "F111": "Ge81 1.75", "F114": "H115 1.05", "H115": "F114 1.05", "O116": "H117 0.98, H118 0.98", "H117": "O116 0.98"}, "bader_charges_e": {"H103": 0.7, "F111": -0.74, "F114": -0.82, "H115": 0.74, "O116": -1.31, "H117": 0.68, "sum over the atoms from the gas": 0.0}, "gap_eV": {"r²SCAN+rVV10": 6.13, "HSE06-D3(BJ)": 7.41}, "dipole_e_Å": -0.33}, {"state": "the path's start", "is": "a minimum", "energy_eV": -1.25, "lengths_Å": {"Ge81–F114": 3.73, "O116–H115": 1.41, "O78–H117": 3.31, "F114–H115": 1.02, "O116–H117": 0.97, "Ge81–O78": 1.74}}, {"state": "saddle 1", "is": "a saddle", "energy_eV": -0.8, "lengths_Å": {"Ge81–F114": 2.69, "O116–H115": 1.45, "O78–H117": 4.11, "F114–H115": 1.0, "O116–H117": 0.97, "Ge81–O78": 1.76}, "angles_deg": {"H115–F114–Ge81": 105, "O78–Ge81–F114": 69, "F114–H115–O116": 169, "H117–O116–H115": 120, "O116–H117–O78": 66, "Ge81–O78–H117": 81}, "stiff_vibrations_per_cm": [1655, 2618, 3641, 3702], "bonded_neighbours_Å": {"O78": "Si54 1.61, Ge81 1.76", "Ge81": "F112 1.73, F111 1.80, O78 1.76, O85 1.79, O57 2.01", "F114": "H115 1.00", "H115": "F114 1.00", "O116": "H118 0.97, H117 0.97", "H117": "O116 0.97"}, "bader_charges_e": {"O78": -1.46, "Ge81": 2.65, "F114": -0.82, "H115": 0.77, "O116": -1.27, "H117": 0.69}, "gap_eV": {"r²SCAN+rVV10": 6.06, "HSE06-D3(BJ)": 7.35}, "dipole_e_Å": -0.61, "other_bonds_since_the_reactants": "O57–Ge81 formed"}, {"state": "intermediate 1", "is": "a minimum", "energy_eV": -1.41, "lengths_Å": {"Ge81–F114": 1.84, "O116–H115": 1.06, "O78–H117": 3.92, "F114–H115": 1.34, "O116–H117": 1.0, "Ge81–O78": 1.82}, "stiff_vibrations_per_cm": [1639, 1721, 2205, 3165, 3273], "bonded_neighbours_Å": {"O78": "Si54 1.60, Ge81 1.82", "Ge81": "F112 1.75, F111 1.82, F114 1.84, O85 1.81, O78 1.82, O57 2.13", "F114": "Ge81 1.84", "H115": "O116 1.06", "O116": "H118 0.99, H117 1.00, H115 1.06", "H117": "O116 1.00"}, "bader_charges_e": {"O78": -1.49, "Ge81": 2.71, "F114": -0.74, "H115": 0.73, "O116": -1.33, "H117": 0.72}, "gap_eV": {"r²SCAN+rVV10": 6.1, "HSE06-D3(BJ)": 7.28}, "dipole_e_Å": -0.31}, {"state": "intermediate 2", "is": "a minimum", "energy_eV": -1.39, "lengths_Å": {"Ge81–F114": 1.84, "O116–H115": 1.07, "O78–H117": 3.06, "F114–H115": 1.32, "O116–H117": 0.98, "Ge81–O78": 1.82}}, {"state": "saddle 2", "is": "a saddle", "energy_eV": -0.98, "lengths_Å": {"Ge81–F114": 1.78, "O116–H115": 0.99, "O78–H117": 1.2, "F114–H115": 1.61, "O116–H117": 1.25, "Ge81–O78": 1.98}, "angles_deg": {"H115–F114–Ge81": 108, "O78–Ge81–F114": 91, "F114–H115–O116": 141, "H117–O116–H115": 98, "O116–H117–O78": 165, "Ge81–O78–H117": 98}, "imaginary_wavenumber_per_cm": 320, "stiff_vibrations_per_cm": [1610, 1755, 3369, 3712], "bonded_neighbours_Å": {"O78": "H117 1.20, Si54 1.65, Ge81 1.98", "Ge81": "F112 1.76, F111 1.78, F114 1.78, O85 1.80, O78 1.98, O57 2.04", "F114": "Ge81 1.78", "H115": "O116 0.99", "O116": "H118 0.97, H115 0.99, H117 1.25", "H117": "O78 1.20, O116 1.25"}, "bader_charges_e": {"O78": -1.47, "Ge81": 2.71, "F114": -0.74, "H115": 0.7, "O116": -1.27, "H117": 0.66}, "gap_eV": {"r²SCAN+rVV10": 6.25, "HSE06-D3(BJ)": 7.42}, "dipole_e_Å": -0.23}, {"state": "intermediate 3", "is": "a minimum", "energy_eV": -0.99, "lengths_Å": {"Ge81–F114": 1.77, "O116–H115": 0.98, "O78–H117": 1.07, "F114–H115": 1.69, "O116–H117": 1.46, "Ge81–O78": 2.02}}, {"state": "intermediate 4", "is": "a minimum", "energy_eV": -1.07, "lengths_Å": {"Ge81–F114": 1.77, "O116–H115": 0.98, "O78–H117": 1.01, "F114–H115": 1.67, "O116–H117": 1.67, "Ge81–O78": 2.06}}, {"state": "saddle 3", "is": "a saddle", "energy_eV": -0.71, "lengths_Å": {"Ge81–F114": 1.73, "O116–H115": 0.97, "O78–H117": 0.98, "F114–H115": 1.74, "O116–H117": 1.79, "Ge81–O78": 3.01}, "angles_deg": {"H115–F114–Ge81": 119, "O78–Ge81–F114": 85, "F114–H115–O116": 150, "H117–O116–H115": 101, "O116–H117–O78": 160, "Ge81–O78–H117": 84}, "stiff_vibrations_per_cm": [1603, 3392, 3634, 3805], "bonded_neighbours_Å": {"O78": "H117 0.98, Si54 1.63", "Ge81": "F112 1.70, F111 1.72, F114 1.73, O85 1.72", "F114": "Ge81 1.73", "H115": "O116 0.97", "O116": "H118 0.96, H115 0.97", "H117": "O78 0.98"}, "bader_charges_e": {"O78": -1.5, "Ge81": 2.65, "F114": -0.72, "H115": 0.67, "O116": -1.31, "H117": 0.68}, "gap_eV": {"r²SCAN+rVV10": 5.19, "HSE06-D3(BJ)": 6.55}, "dipole_e_Å": -0.32}, {"state": "the path's end", "is": "a minimum", "energy_eV": -1.0, "lengths_Å": {"Ge81–F114": 1.72, "O116–H115": 0.97, "O78–H117": 0.98, "F114–H115": 1.99, "O116–H117": 1.73, "Ge81–O78": 3.69}, "stiff_vibrations_per_cm": [1616, 3384, 3682, 3762], "bonded_neighbours_Å": {"O78": "H117 0.98, Si54 1.62", "Ge81": "F112 1.69, F111 1.70, F114 1.72, O85 1.71", "F114": "Ge81 1.72", "H115": "O116 0.97", "O116": "H115 0.97, H118 0.97", "H117": "O78 0.98"}, "bader_charges_e": {"O78": -1.53, "Ge81": 2.65, "F114": -0.71, "H115": 0.66, "O116": -1.3, "H117": 0.72}, "gap_eV": {"r²SCAN+rVV10": 5.29, "HSE06-D3(BJ)": 6.63}, "dipole_e_Å": 0.16}, {"state": "the surface after the step", "is": "a minimum", "lengths_Å": {"Ge81–F114": 1.7, "O78–H117": 0.96, "Ge81–O78": 3.66}, "stiff_vibrations_per_cm": [3770], "bonded_neighbours_Å": {"O78": "H117 0.96, Si54 1.63", "Ge81": "F112 1.70, F114 1.70, F111 1.71, O85 1.73", "F114": "Ge81 1.70", "H117": "O78 0.96"}, "bader_charges_e": {"O78": -1.49, "Ge81": 2.65, "F114": -0.69, "H117": 0.69}, "gap_eV": {"r²SCAN+rVV10": 5.47, "HSE06-D3(BJ)": 6.81}, "band_edges_from_the_vacuum_eV": {"r²SCAN+rVV10": {"highest_filled": -8.13, "lowest_empty": -2.67}, "HSE06-D3(BJ)": {"highest_filled": -9.06, "lowest_empty": -2.26}}, "dipole_e_Å": -0.13}, {"state": "the leaving gas", "is": "a molecule of H₂O", "lengths_Å": {"O116–H115": 0.96}, "stiff_vibrations_per_cm": [1636, 3782, 3886], "bonded_neighbours_Å": {"H115": "O116 0.96", "O116": "H118 0.96, H115 0.96"}, "bader_charges_e": {"H115": 0.62, "O116": -1.24}, "homo_lumo_gap_eV": {"r²SCAN+rVV10": 7.2, "HSE06-D3(BJ)": 7.96}}]}, "structures": {"about": "Positions in Å of the reacting groups and the atoms that hold them, with the vacuum along +z. The minima and saddles are r²SCAN+rVV10's. The slab is periodic in its plane, so two bonded atoms may be printed a cell apart.", "saddle 1": "Si54 4.62 0.49 11.32; O57 7.61 -1.20 11.47; O78 5.74 0.63 12.48; Ge81 7.06 -0.28 13.17; O85 8.30 0.97 12.87; F111 6.12 -1.81 13.37; F112 7.82 -0.69 14.67; F114 5.65 0.96 15.10; H115 6.06 1.87 15.17; O116 6.42 3.27 15.15; H117 7.32 3.54 14.90; H118 5.84 3.66 14.49", "saddle 2": "Si54 4.74 0.49 11.36; O57 7.52 -1.35 11.52; O78 5.94 0.67 12.49; Ge81 7.19 -0.58 13.38; O85 8.48 0.61 12.99; F111 5.83 -1.73 13.45; F112 8.19 -1.84 14.08; F114 6.79 0.10 14.98; H115 6.59 1.69 14.83; O116 6.38 2.38 14.15; H117 6.09 1.61 13.21; H118 5.58 2.84 14.43", "saddle 3": "Si54 4.54 0.50 11.32; O57 7.50 -1.30 11.56; O78 5.58 0.47 12.57; Ge81 8.11 -0.44 13.94; O85 8.35 0.92 12.92; F111 7.08 -1.82 14.01; F112 9.62 -0.99 14.48; F114 7.45 0.33 15.35; H115 6.46 1.76 15.14; O116 5.78 2.24 14.65; H117 5.68 1.25 13.16; H118 6.12 3.12 14.46", "the path's end": "Si54 4.62 0.37 11.31; O57 7.07 -1.96 11.65; O78 5.88 0.35 12.33; Ge81 8.90 -0.36 14.31; O85 8.64 0.47 12.84; F111 7.83 -1.66 14.53; F112 10.49 -0.85 14.64; F114 8.45 0.71 15.58; H115 6.67 1.54 15.23; O116 5.89 1.71 14.68; H117 5.87 0.81 13.20; H118 5.97 2.62 14.37"}, "notes_on_the_results": {"doubts": ["At saddle 3 none of the step's own bonds is clearly forming or breaking: each is either well beyond a bond's length or little changed by the unstable mode, in which O57 moves most. So it's either a very loose saddle or that of another motion on the way, such as a group's turning. Values that rest on it are this path's, and a better path may lie lower."]}, "run_times": ["search for the lowest product with the learned potential PET-MAD and D3(BJ), 3 runs (113 to 118 atoms): 506 to 839 s each on 16 vCPUs (AMD EPYC, Intel Xeon).", "relaxations with the learned potential PET-MAD and D3(BJ) (113 atoms): 394 s on 8 vCPUs (AMD EPYC).", "search for the step's paths with the learned potential PET-MAD and D3(BJ), 2 runs (118 atoms): 6,883 to 10,761 s each on 16 vCPUs (AMD EPYC).", "starts for a second search with the learned potential PET-MAD and D3(BJ), 2 runs (118 atoms): 228 to 463 s each on 8 vCPUs (AMD EPYC, Intel Xeon).", "searches for saddles and their ends with a learned potential, and not DFT, 2 runs (118 atoms): 108 to 128 s each on one shared H100.", "single points on a second search's paths with the learned potential PET-MAD and D3(BJ), 2 runs (118 atoms): 198 to 260 s each on 4 vCPUs (AMD EPYC, Intel Xeon).", "first guesses at the step's saddles with the learned potential PET-MAD and D3(BJ) (115 atoms): 454 s on 16 vCPUs (AMD EPYC).", "relaxations with a learned potential, and not DFT (115 atoms): 62 s on one shared H100.", "checks of the proposed structures with the learned potential PET-MAD and D3(BJ) (115 atoms): 26 s on 8 vCPUs (AMD EPYC).", "search for adsorbed complexes with the learned potential PET-MAD and D3(BJ), 2 runs (118 atoms): 606 to 648 s each on 16 vCPUs (Intel Xeon).", "single points of a molecule or a capped cluster in HSE06-D3(BJ), ωB97M-V, r²SCAN+rVV10, in a triple-zeta basis, in PySCF, 5 runs (2 to 18 atoms): 7 to 191 s each on 8 vCPUs (AMD EPYC).", "CCSD(T) of a molecule or a capped cluster in a triple-zeta basis, with MP2 in a quadruple-zeta one, in PySCF, 2 runs (16 to 18 atoms): 815 to 1,480 s each on 16 vCPUs (AMD EPYC).", "CCSD(T) of a molecule or a capped cluster in a triple-zeta basis, with MP2 in a quadruple-zeta one, in PySCF, 3 runs (2 to 3 atoms): 5 to 10 s each on 8 vCPUs (AMD EPYC).", "single points of a molecule or a capped cluster in HSE06-D3(BJ), ωB97M-V, r²SCAN+rVV10, in a triple-zeta basis, in PySCF, 6 runs (21 atoms): 115 to 153 s each on 16 vCPUs (AMD EPYC, Intel Xeon).", "CCSD(T) of a molecule or a capped cluster in a triple-zeta basis, with MP2 in a quadruple-zeta one, in PySCF, in which at least one calculation stopped for want of memory, 6 runs (21 atoms): 48 to 65 s each on 16 vCPUs (AMD EPYC, Intel Xeon).", "CCSD(T) of a molecule or a capped cluster in a triple-zeta basis, with MP2 in a quadruple-zeta one, in PySCF, 6 runs (21 atoms): 1,274 to 1,658 s each on 32 vCPUs (AMD EPYC, Intel Xeon)."]}